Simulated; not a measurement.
{"formula": "Ba4Au3Bi", "space_group": "I4/mmm", "property": "plasma frequency and Fermi velocity", "method": {"name": "r²SCAN", "program": "The DFT code and BoltzTraP2 26.3.1", "known_error": "In our tests on 28 metals, its plasma frequencies missed the measured ones by 13% in the median and were mostly too high, most of all in the magnets Fe and FeSn, at 1.7 and 2.6 times the measured."}, "notes": ["BoltzTraP2 interpolated the bands from 1237 irreducible k-points. The sums over the Fermi surface are at 300 K, without spin–orbit coupling. The plasma frequency is Drude's, unscreened. All electrons are taken to have one mean free path λ, which isn't calculated. Correlations that make electrons heavier are left out."], "values": {"plasma_frequency_eV": 2.8, "rms_fermi_velocity_1e5_m_per_s": 3.98, "resistivity_times_mean_free_path_1e-16_ohm_m2": 25.9, "lowest_plasma_frequency_eV": 2.62, "highest_plasma_frequency_eV": 2.89, "resistivity_times_mean_free_path_along_best_axis_1e-16_ohm_m2": 22.6, "resistivity_times_mean_free_path_along_worst_axis_1e-16_ohm_m2": 36.6}, "structure": {"cell": {"a": 5.783, "c": 16.391}, "sites": [["Ba", "8g", 0, 0.5, 0.1285], ["Au", "2a", 0, 0, 0], ["Au", "4e", 0, 0, 0.2447], ["Bi", "2b", 0, 0, 0.5]], "relaxed_in": "r²SCAN", "starting_structure": "a calculated one from the Alexandria database"}, "ground_state": {"method": "r²SCAN", "program": "dft", "energy_above_hull_meV_per_atom": 67, "magnetic_order": "none"}, "notes_on_the_results": {"notes": ["The plasma frequency is 2.89 eV in the ab plane and 2.62 along c, with a root mean square of 2.80. On their own k-mesh, these sums have 0.65 states per eV and atom at the Fermi level.", "The resistivity times λ is 22.6 × 10⁻¹⁶ Ω m² in the ab plane and 36.6 along c, with a harmonic mean of 25.9."]}, "run_times": {"this_property": ["r²SCAN single point with band energies (8 atoms, 200 k-points, bands at 34 k-points): 19 s on 4 vCPUs (AMD EPYC).", "r²SCAN single point with band energies, 8 runs (8 atoms, 200 k-points): from 10 s (bands at 87 k-points) to 38 s (bands at 1,237 k-points) on 16 vCPUs (AMD EPYC), summing to 2.6 min.", "BoltzTraP2, band interpolation and Boltzmann transport, 5 runs (8 atoms, 4 bands): from 2 s (34 irreducible k-points) to 10 s (1,237 irreducible k-points) on 4 vCPUs (AMD EPYC), summing to 20 s.", "Together these used 45 vCPU-minutes."]}}